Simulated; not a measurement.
{"formula": "Pd3P2Se6S2", "space_group": "P-3m1", "property": "orbital make-up of the electronic states", "method": {"name": "r²SCAN+rVV10, with Löwdin's projections of the states", "program": "our DFT code", "known_error": "In our tests on 61 crystals, our DFT code and VASP agreed within 0.05 eV on a centre and 1 point on a share nine times in ten, but another choice of orbitals often changes a share by 10 to 60% of itself, and typically moves a centre by 0.1 eV, or by 0.3 for an early metal's d and 0.7 for a metal's p."}, "notes": ["Our DFT code projects the states on free atoms' orbitals, made orthogonal by Löwdin's method, and our own script averages over energy, so counts and shares are approximate.", "A shell's centre is the mean energy of the middle 80% of its filled states, over all its element's atoms, and its marks are the means around their 10% and 90% points. Its count includes its share of the bonds, so a formally empty shell has one too.", "Energies are from the valence-band top, and states are counted down to −12 eV, or −17 for P 3p, Se 4p and S 3p. A shell may have gaps between its marks, so its centre is a mean and needn't be a level. Weight in a distant band can pull a mark far out, and the centre too.", "The shares of the highest filled and the lowest empty state are means over any states that are degenerate with them. Those within 0.3 eV can differ, since a flatter band nearby can outweigh that state.", "The rest of the states lies in shells that aren't named, such as most elements' outer s, or in no orbital, as between the atoms. Most metals' empty p shells aren't projected on, so their neighbours' counts and shares take in part of that weight.", "These states are calculated without spin–orbit coupling, which would split Se 4p.", "The remaining notes are on the crystal's structure and ground state.", "The gap in r²SCAN+rVV10 is typically 20 to 30% too narrow, by our tests."], "values": {"filled_shells": {"Pd 4d": {"electrons_per_atom": 9.0, "centre_eV": -2.1, "lower_mark_eV": -4.4, "upper_mark_eV": -0.6}, "P 3p": {"electrons_per_atom": 2.9, "centre_eV": null, "lower_mark_eV": null, "upper_mark_eV": -2.6}, "Se 4p": {"electrons_per_atom": 4.3, "centre_eV": -2.98, "lower_mark_eV": -5.9, "upper_mark_eV": -0.6}, "S 3p": {"electrons_per_atom": 4.5, "centre_eV": -2.26, "lower_mark_eV": -5.9, "upper_mark_eV": -0.7}}, "shares_within_0.3_eV_of_the_valence_band_top_percent": {"Pd 4d": 49, "Se 4p": 35, "S 3p": 10, "P 3p": 1, "the rest": 6}, "shares_within_0.3_eV_of_the_conduction_band_bottom_percent": {"Se 4p": 47, "Pd 4d": 27, "P 3p": 6, "S 3p": 4, "the rest": 17}, "shares_of_the_highest_filled_state_percent": {"Pd 4d": 48, "Se 4p": 25, "S 3p": 20, "the rest": 7}, "shares_of_the_lowest_empty_state_percent": {"Se 4p": 50, "Pd 4d": 7, "P 3p": 5, "S 3p": 5, "the rest": 33}}, "structure": {"cell": {"a": 7.149, "c": 7.353}, "sites": [["Pd", "3e", 0.5, 0, 0], ["P", "2d", "1/3", "2/3", 0.35], ["Se", "6i", 0.175, 0.825, 0.1923], ["S", "2d", "1/3", "2/3", 0.6109]], "relaxed_in": "r²SCAN+rVV10", "starting_structure": "a calculated one, made by putting other elements into a structure from the Materials Project or the Crystallography Open Database and relaxing it with the learned potential PET-OMat"}, "ground_state": {"method": "r²SCAN+rVV10", "program": "our DFT code", "energy_above_hull_meV_per_atom": 13, "magnetic_order": "none"}, "notes_on_the_results": {"notes": ["Part of P 3p lies far down, among the s bands, which pull its lower mark down to −13.4 eV, and can pull its centre too, which comes out at −6.75 eV, so neither is given as a value."]}, "run_times": {"this_property": ["Our DFT code, r²SCAN+rVV10 single point with density of states (13 atoms, 4×4×4 k-mesh, 648-point k-mesh for the density of states): 19 s on 16 vCPUs (AMD EPYC)."]}}